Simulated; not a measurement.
{"material": "P4₂/mnm TaO₂(110) on P6₃/mmc VP(10-10)", "family": "joints between two conductors", "design": {"substrate": "VP", "film": "TaO2", "fit": 1}, "method": "One abrupt interface between two stoichiometric slabs in vacuum, at 0 K, with the film strained to the substrate. Indices are on the axes of each space group's standard setting. Each crystal was relaxed beforehand in r²SCAN+rVV10 in VASP. The learned potential PET-MAD ranked its faces and endings, and with D3 chose the arrangement, and but for magnetic metals and some other magnets set the film's thinning and inner displacements and each slab's far face, which DFT holds as they are. r²SCAN+rVV10 in our DFT code (PAW, 480 eV, dipole correction) relaxed up to 6 Å on each side of the interface, and the same atoms of each slab alone, for up to three pairs of endings. The values are those of the pair with the highest work of separation less the cost of its two cuts, which is the potential's less what the bare slabs gain in DFT.", "check_against_measurements": {"summary": "The works were compared with published values for 30 pairs. The 6 pairs of solid elements, whose values rest on estimated surface energies, were 0.27 J/m² off (root mean square), but the 24 of a metal on a carbide, nitride or boride, mostly measured as liquid drops and then raised by 28% (the median by which the solid metals' calculated surface energies exceed their liquids' measured surface tensions), were 1.3 J/m² too high on average, and their differences hardly beat predicting none (1.15 against 1.26 J/m²). The work functions of 41 faces, nearly all of elements, were 0.31 eV off, and 0.11 eV too low on average. Works between other compounds, and the distance, are unchecked. About a fifth of the library was added after this comparison: most of its magnets, ordered alloys and semimetals, every crystal of over 24 atoms, and those with Pr, Nd or a noble gas.", "properties": {"work of separation": {"bar": "missed, with an error in a change of 1.18 J/m², against a bar of 0.45 and 1.44 for predicting no change", "least_change_taken_as_resolved": "1.45 J/m²"}, "contact potential": {"bar": "missed, with an error in a change of 0.41 eV, against a bar of 0.30 and 0.82 for predicting no change", "least_change_taken_as_resolved": "0.45 eV"}}}, "warnings": ["Nothing tests how far the two crystals would react in time, or whether this interface could be grown. Other faces, endings or oxygen contents can give very different values."], "substrate": {"formula": "VP", "space_group": "P6_3/mmc", "lattice_lengths_A": [3.137, 3.137, 6.195], "face": "(10-10)", "cells_in_the_ending": 1, "outer_planes_before_relaxing": "P, V₂ at 0.9 Å, P at 1.8 Å, P at 2.7 Å", "on_the_relaxed_bare_face": "each element's outermost atom lies at a depth of 0.0 Å for P and 1.0 Å for V", "bare_work_function_eV": 4.89}, "film": {"formula": "TaO2", "space_group": "P4_2/mnm", "lattice_lengths_A": [4.948, 4.948, 2.853], "face": "(110)", "cells_in_the_ending": 1, "outer_planes_before_relaxing": "O, Ta₂O₂ at 1.5 Å", "on_the_relaxed_bare_face": "each element's outermost atom lies at a depth of 0.0 Å for O and 1.4 Å for Ta", "note": "The lattice lengths are the unstrained crystal's, and the bare levels the strained film's.", "bare_work_function_eV": 4.56}, "fit": "5 cells of TaO₂(110) on 5 of VP(10-10), with [1-10] along [1-21-3], in 97.2 Å² and 220 atoms; the film is strained by −0.6% and −2.1% in the plane and +0.8% along its normal", "values": {"work_of_separation_J_per_m2": 1.31, "shortest_distance_across_A": 1.66, "contact_potential_eV": -0.33}, "standard_errors": {}, "definitions": {"work_of_separation_J_per_m2": "The energy to part the interface into two relaxed slabs, with the film still strained.", "shortest_distance_across_A": "The shortest distance between an atom of the substrate and one of the film.", "contact_potential_eV": "The film's work function less the substrate's, on the bare faces that join."}, "search": ["the learned potential PET-MAD, with D3's dispersion, relaxed 32 placings, and has a work of separation of 1.27 J/m² for this one", "VP ends, before relaxing and in one cell of its face, in P, V₂ at 0.9 Å, P at 1.8 Å, P at 2.7 Å", "TaO₂ ends, before relaxing and in one cell of its face, in O, Ta₂O₂ at 1.5 Å"], "other_endings": [], "bonding": "shortest distance across 1.66 Å (O–P, the film's atom first); contacts within 1.17 times their covalent radii and 0.7 Å of both atoms' shortest: O–P 1.0 per nm² at 1.66 Å, O–V 4.1 per nm² at 1.98–2.10 Å, Ta–P 6.2 per nm² at 2.51–3.17 Å, Ta–V 2.1 per nm² at 3.70–3.77 Å", "structure": {"cell_A": [[3.137, 6.195, 0.0], [-12.549, 6.195, 0.0], [0.0, 0.0, 40.32]], "symbols": "P V V P P V V P P V V P P V V P P V V P P V V P P V V P P V V P P V V P P V V P P V V P P V V P P V V P P V V P P V V P P V V P P V V P P V V P P V V P P V V P P V V P P V V P P V V P P V V P P V V P O Ta Ta O O O O Ta Ta O O O O Ta Ta O O O O Ta Ta O O O O Ta Ta O O O O Ta Ta O O O O Ta Ta O O O O Ta Ta O O O O Ta Ta O O O O Ta Ta O O O O Ta Ta O O O O Ta Ta O O O O Ta Ta O O O O Ta Ta O O O O Ta Ta O O O O Ta Ta O O O O Ta Ta O O O O Ta Ta O O O O Ta Ta O O O O Ta Ta O O O", "substrate_atoms": 100, "positions_from_the_learned_potential_A": [[-7.85, 7.74, 6.58], [-9.42, 6.3, 7.65], [-9.42, 9.19, 7.65], [-7.84, 10.84, 8.33], [-9.41, 7.74, 9.41], [-7.85, 6.17, 10.24], [-7.84, 9.31, 10.24], [-6.28, 10.84, 11.15], [-7.84, 7.74, 12.04], [-9.41, 6.2, 12.94], [-9.41, 9.29, 12.94], [-7.84, 10.84, 13.85], [-9.42, 7.73, 14.73], [-7.88, 6.18, 15.65], [-7.85, 9.25, 15.62], [-6.31, 10.83, 16.51], [-7.98, 7.68, 17.48], [-9.53, 6.11, 18.39], [-9.45, 9.38, 18.11], [-7.91, 10.68, 19.32], [-4.71, 7.74, 6.58], [-6.28, 6.3, 7.65], [-6.28, 9.19, 7.65], [-7.84, 4.65, 8.33], [-6.27, 7.74, 9.41], [-4.71, 6.17, 10.24], [-4.71, 9.31, 10.24], [-6.28, 4.65, 11.15], [-4.71, 7.74, 12.04], [-6.27, 6.2, 12.94], [-6.27, 9.29, 12.94], [-7.84, 4.65, 13.85], [-6.28, 7.71, 14.75], [-4.71, 6.18, 15.66], [-4.73, 9.25, 15.67], [-6.32, 4.63, 16.53], [-4.78, 7.63, 17.55], [-6.51, 6.1, 18.36], [-6.39, 9.23, 18.12], [-8.1, 4.31, 19.33], [-1.57, 7.74, 6.58], [-3.14, 6.3, 7.65], [-3.14, 9.19, 7.65], [-4.71, 4.65, 8.33], [-3.14, 7.74, 9.41], [-1.57, 6.17, 10.24], [-4.71, 3.12, 10.24], [-3.14, 4.65, 11.15], [-1.57, 7.74, 12.04], [-3.14, 6.2, 12.94], [-6.27, 3.1, 12.94], [-4.71, 4.65, 13.85], [-3.13, 7.74, 14.77], [-1.53, 6.23, 15.67], [-4.7, 3.12, 15.66], [-3.09, 4.66, 16.54], [-1.47, 7.85, 17.54], [-2.97, 6.22, 18.23], [-3.27, 9.27, 18.24], [-4.71, 4.67, 18.94], [-10.98, 7.74, 6.58], [-0.0, 0.1, 7.65], [-0.0, 2.99, 7.65], [1.57, 4.65, 8.33], [0.0, 1.55, 9.41], [-10.98, 6.17, 10.24], [1.57, 3.12, 10.24], [-9.41, 10.84, 11.15], [-10.98, 7.74, 12.04], [-12.55, 6.2, 12.94], [0.0, 3.1, 12.94], [1.57, 4.65, 13.85], [0.0, 1.56, 14.73], [-10.98, 6.21, 15.62], [-10.98, 9.28, 15.62], [-9.41, 10.84, 16.4], [-10.98, 7.76, 17.45], [-9.35, 12.31, 18.11], [0.14, 3.2, 18.43], [1.68, 4.82, 19.31], [-1.57, 1.55, 6.58], [-0.0, 6.3, 7.65], [-3.14, 2.99, 7.65], [-1.57, 4.65, 8.33], [0.0, 7.74, 9.41], [1.57, 6.17, 10.24], [-1.57, 3.12, 10.24], [-0.0, 4.65, 11.15], [-1.57, 1.55, 12.04], [0.0, 6.2, 12.94], [-3.14, 3.1, 12.94], [-1.57, 4.65, 13.85], [-3.12, 1.58, 14.75], [1.58, 6.24, 15.63], [-1.53, 3.12, 15.66], [0.04, 4.66, 16.53], [-1.43, 1.63, 17.52], [0.13, 6.26, 18.15], [-2.94, 3.2, 18.39], [-1.3, 4.99, 19.39], [-0.61, 6.6, 33.74], [-2.17, 3.49, 32.12], [-1.86, 7.21, 32.46], [-4.06, 2.86, 32.6], [-2.8, 5.37, 32.6], [-0.61, 6.59, 30.95], [-2.19, 3.48, 30.28], [-0.61, 6.59, 28.79], [-3.44, 4.11, 28.71], [-2.54, 5.86, 28.89], [-4.34, 2.36, 28.88], [-2.18, 3.49, 27.24], [-0.61, 6.59, 26.77], [-2.25, 3.5, 25.25], [-1.78, 7.14, 25.2], [-4.15, 2.75, 25.31], [-2.78, 5.47, 25.31], [-0.63, 6.53, 23.67], [-2.08, 3.33, 23.32], [-0.73, 6.43, 21.55], [-3.38, 3.98, 21.92], [-2.68, 5.86, 22.04], [-4.38, 2.24, 21.98], [-2.69, 3.06, 20.32], [-3.12, 7.84, 33.74], [-4.68, 4.73, 32.12], [-4.37, 8.45, 32.46], [-6.57, 4.09, 32.6], [-5.31, 6.61, 32.6], [-3.12, 7.83, 30.95], [-4.7, 4.72, 30.28], [-3.12, 7.82, 28.79], [-5.95, 5.35, 28.71], [-5.05, 7.1, 28.89], [-6.85, 3.6, 28.88], [-4.69, 4.73, 27.24], [-3.12, 7.83, 26.77], [-4.65, 4.7, 25.23], [-4.43, 8.47, 25.22], [-6.63, 4.08, 25.28], [-5.32, 6.67, 25.31], [-3.12, 7.82, 23.82], [-4.73, 4.79, 23.29], [-3.12, 7.83, 21.77], [-6.05, 5.5, 21.88], [-5.01, 7.23, 21.84], [-6.72, 3.62, 22.02], [-4.71, 4.72, 20.62], [-5.63, 9.07, 33.74], [-7.19, 5.97, 32.12], [-6.88, 9.69, 32.46], [-9.07, 5.33, 32.6], [-7.82, 7.85, 32.6], [-5.63, 9.07, 30.95], [-7.21, 5.96, 30.28], [-5.63, 9.06, 28.79], [-8.46, 6.59, 28.71], [-7.56, 8.34, 28.89], [-9.36, 4.83, 28.88], [-7.2, 5.97, 27.24], [-5.63, 9.07, 26.77], [-7.28, 6.02, 25.26], [-6.79, 9.64, 25.21], [-9.15, 5.26, 25.28], [-7.82, 7.98, 25.33], [-5.61, 9.1, 23.66], [-7.23, 6.16, 23.33], [-5.51, 9.23, 21.51], [-8.4, 6.64, 21.66], [-7.49, 8.42, 21.73], [-9.38, 4.95, 22.04], [-6.82, 6.33, 20.29], [-8.14, 10.31, 33.74], [-9.7, 7.21, 32.12], [-9.39, 10.93, 32.46], [-11.58, 6.57, 32.6], [-10.33, 9.09, 32.6], [-8.14, 10.31, 30.95], [-9.72, 7.2, 30.28], [-8.14, 10.3, 28.79], [-10.97, 7.83, 28.71], [-10.07, 9.58, 28.89], [-11.87, 6.07, 28.88], [-9.71, 7.21, 27.24], [-8.14, 10.31, 26.77], [-9.73, 7.23, 25.18], [-9.44, 10.94, 25.28], [-11.65, 6.49, 25.28], [-10.35, 9.19, 25.28], [-8.18, 10.32, 23.83], [-9.7, 7.29, 23.21], [-8.03, 10.32, 21.8], [-10.88, 7.81, 21.62], [-9.97, 9.6, 21.78], [-11.91, 6.06, 21.77], [-9.7, 7.16, 20.16], [1.9, 5.36, 33.74], [0.34, 2.25, 32.12], [0.65, 5.97, 32.46], [-1.55, 1.62, 32.6], [-0.29, 4.13, 32.6], [1.9, 5.35, 30.95], [0.32, 2.25, 30.28], [1.9, 5.35, 28.79], [-0.93, 2.87, 28.71], [-0.03, 4.62, 28.89], [-1.83, 1.12, 28.88], [0.33, 2.25, 27.24], [1.9, 5.35, 26.77], [0.35, 2.22, 25.12], [0.61, 5.96, 25.21], [-1.57, 1.53, 25.29], [-0.27, 4.16, 25.27], [1.96, 5.33, 23.76], [0.33, 2.18, 23.13], [1.81, 5.38, 21.74], [-1.03, 2.91, 21.61], [0.05, 4.54, 22.03], [-1.88, 1.06, 21.71], [0.35, 2.25, 20.27]], "relaxed_positions_A": [[-7.85, 7.74, 6.58], [-9.42, 6.3, 7.65], [-9.42, 9.19, 7.65], [-7.84, 10.84, 8.33], [-9.41, 7.74, 9.41], [-7.85, 6.17, 10.24], [-7.84, 9.31, 10.24], [-6.28, 10.84, 11.15], [-7.84, 7.74, 12.04], [-9.41, 6.2, 12.94], [-9.41, 9.29, 12.94], [-7.84, 10.84, 13.85], [-9.42, 7.73, 14.73], [-7.85, 6.17, 15.66], [-7.86, 9.25, 15.63], [-6.3, 10.81, 16.51], [-7.93, 7.69, 17.46], [-9.53, 6.15, 18.36], [-9.45, 9.3, 18.17], [-7.95, 10.75, 19.23], [-4.71, 7.74, 6.58], [-6.28, 6.3, 7.65], [-6.28, 9.19, 7.65], [-7.84, 4.65, 8.33], [-6.27, 7.74, 9.41], [-4.71, 6.17, 10.24], [-4.71, 9.31, 10.24], [-6.28, 4.65, 11.15], [-4.71, 7.74, 12.04], [-6.27, 6.2, 12.94], [-6.27, 9.29, 12.94], [-7.84, 4.65, 13.85], [-6.28, 7.71, 14.75], [-4.7, 6.18, 15.69], [-4.72, 9.25, 15.67], [-6.31, 4.62, 16.55], [-4.78, 7.67, 17.56], [-6.46, 6.11, 18.36], [-6.41, 9.29, 18.19], [-8.06, 4.36, 19.34], [-1.57, 7.74, 6.58], [-3.14, 6.3, 7.65], [-3.14, 9.19, 7.65], [-4.71, 4.65, 8.33], [-3.14, 7.74, 9.41], [-1.57, 6.17, 10.24], [-4.71, 3.12, 10.24], [-3.14, 4.65, 11.15], [-1.57, 7.74, 12.04], [-3.14, 6.2, 12.94], [-6.27, 3.1, 12.94], [-4.71, 4.65, 13.85], [-3.13, 7.74, 14.77], [-1.54, 6.24, 15.7], [-4.69, 3.11, 15.7], [-3.1, 4.68, 16.6], [-1.45, 7.83, 17.57], [-2.98, 6.24, 18.36], [-3.24, 9.29, 18.31], [-4.69, 4.68, 19.04], [-10.98, 7.74, 6.58], [-0.0, 0.1, 7.65], [-0.0, 2.99, 7.65], [1.57, 4.65, 8.33], [0.0, 1.55, 9.41], [-10.98, 6.17, 10.24], [1.57, 3.12, 10.24], [-9.41, 10.84, 11.15], [-10.98, 7.74, 12.04], [-12.55, 6.2, 12.94], [0.0, 3.1, 12.94], [1.57, 4.65, 13.85], [-0.01, 1.57, 14.73], [-10.99, 6.2, 15.63], [-10.99, 9.28, 15.64], [-9.42, 10.84, 16.46], [-11.01, 7.74, 17.44], [-9.39, 12.35, 18.16], [0.08, 3.17, 18.42], [1.67, 4.73, 19.26], [-1.57, 1.55, 6.58], [-0.0, 6.3, 7.65], [-3.14, 2.99, 7.65], [-1.57, 4.65, 8.33], [0.0, 7.74, 9.41], [1.57, 6.17, 10.24], [-1.57, 3.12, 10.24], [-0.0, 4.65, 11.15], [-1.57, 1.55, 12.04], [0.0, 6.2, 12.94], [-3.14, 3.1, 12.94], [-1.57, 4.65, 13.85], [-3.13, 1.58, 14.76], [1.58, 6.24, 15.64], [-1.56, 3.13, 15.68], [0.03, 4.68, 16.53], [-1.49, 1.63, 17.51], [0.14, 6.21, 18.22], [-2.97, 3.21, 18.45], [-1.31, 4.92, 19.37], [-0.66, 6.54, 33.67], [-2.22, 3.44, 32.05], [-1.92, 7.16, 32.39], [-4.11, 2.8, 32.53], [-2.86, 5.31, 32.53], [-0.67, 6.54, 30.89], [-2.24, 3.43, 30.21], [-0.67, 6.53, 28.73], [-3.49, 4.05, 28.65], [-2.59, 5.81, 28.82], [-4.4, 2.3, 28.81], [-2.24, 3.44, 27.18], [-0.67, 6.53, 26.7], [-2.32, 3.46, 25.07], [-1.83, 7.1, 25.16], [-4.23, 2.67, 25.32], [-2.82, 5.44, 25.33], [-0.65, 6.49, 23.62], [-1.98, 3.25, 23.1], [-0.82, 6.46, 21.49], [-3.6, 3.99, 22.26], [-2.68, 5.7, 22.07], [-4.46, 2.21, 21.99], [-2.77, 3.2, 20.54], [-3.17, 7.78, 33.67], [-4.73, 4.68, 32.05], [-4.43, 8.4, 32.39], [-6.62, 4.04, 32.53], [-5.37, 6.55, 32.53], [-3.18, 7.77, 30.89], [-4.75, 4.67, 30.21], [-3.18, 7.77, 28.73], [-6.0, 5.29, 28.65], [-5.1, 7.05, 28.82], [-6.91, 3.54, 28.81], [-4.75, 4.68, 27.18], [-3.18, 7.77, 26.7], [-4.64, 4.63, 25.15], [-4.48, 8.42, 25.17], [-6.66, 4.01, 25.22], [-5.36, 6.62, 25.26], [-3.2, 7.71, 23.79], [-5.02, 4.91, 23.25], [-3.2, 7.72, 21.74], [-6.27, 5.4, 21.74], [-5.08, 7.11, 21.8], [-6.81, 3.53, 22.09], [-4.77, 4.65, 20.71], [-5.68, 9.02, 33.67], [-7.24, 5.91, 32.05], [-6.94, 9.64, 32.39], [-9.13, 5.28, 32.53], [-7.88, 7.79, 32.53], [-5.69, 9.01, 30.89], [-7.26, 5.91, 30.21], [-5.69, 9.01, 28.73], [-8.51, 6.53, 28.65], [-7.61, 8.29, 28.82], [-9.42, 4.78, 28.81], [-7.26, 5.92, 27.18], [-5.69, 9.01, 26.7], [-7.32, 5.96, 25.2], [-6.86, 9.59, 25.14], [-9.23, 5.2, 25.23], [-7.9, 7.94, 25.24], [-5.66, 9.03, 23.62], [-7.34, 6.08, 23.26], [-5.5, 9.09, 21.46], [-8.49, 6.69, 21.64], [-7.55, 8.43, 21.85], [-9.4, 4.86, 21.96], [-6.92, 6.55, 20.23], [-8.19, 10.26, 33.67], [-9.75, 7.15, 32.05], [-9.45, 10.88, 32.39], [-11.64, 6.52, 32.53], [-10.39, 9.03, 32.53], [-8.2, 10.25, 30.89], [-9.77, 7.15, 30.21], [-8.2, 10.25, 28.73], [-11.02, 7.77, 28.65], [-10.12, 9.52, 28.82], [-11.93, 6.02, 28.81], [-9.77, 7.16, 27.18], [-8.2, 10.25, 26.7], [-9.75, 7.14, 25.16], [-9.47, 10.87, 25.2], [-11.74, 6.49, 25.22], [-10.44, 9.12, 25.21], [-8.21, 10.33, 23.75], [-9.8, 7.22, 23.21], [-8.02, 10.3, 21.7], [-10.86, 7.79, 21.61], [-9.99, 9.61, 21.7], [-11.98, 6.0, 21.71], [-9.72, 7.17, 20.08], [1.85, 5.3, 33.67], [0.28, 2.2, 32.05], [0.59, 5.92, 32.39], [-1.6, 1.56, 32.53], [-0.35, 4.07, 32.53], [1.84, 5.3, 30.89], [0.27, 2.19, 30.21], [1.84, 5.29, 28.73], [-0.98, 2.81, 28.65], [-0.08, 4.57, 28.82], [-1.89, 1.06, 28.81], [0.27, 2.2, 27.18], [1.84, 5.29, 26.7], [0.21, 2.22, 24.97], [0.57, 5.91, 25.16], [-1.63, 1.47, 25.24], [-0.32, 4.13, 25.23], [1.88, 5.27, 23.7], [0.31, 2.17, 23.03], [1.73, 5.4, 21.68], [-1.05, 2.93, 21.32], [-0.02, 4.52, 21.9], [-1.9, 1.07, 21.59], [0.31, 2.11, 20.22]], "largest_force_eV_per_A": 0.044}, "run_times": ["structure search with the learned potential PET-MAD and D3 (220 atoms): 493 s on 16 vCPUs (AMD EPYC).", "r²SCAN+rVV10 relaxation of a slab in our DFT code, 4 runs (100 to 220 atoms): 191 to 1,587 s each on 16 vCPUs (AMD EPYC, Intel Xeon).", "r²SCAN+rVV10 single point of a slab in our DFT code (220 atoms): 373 s on 60 vCPUs (Intel Xeon).", "r²SCAN+rVV10 single point of a slab in our DFT code, 2 runs (100 to 120 atoms): 94 to 97 s each on 16 vCPUs (Intel Xeon)."]}